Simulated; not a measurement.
{"formula": "C4H10CoKN2O7", "space_group": "P2/c", "property": "refractive index and optical absorption", "method": {"name": "r²SCAN+U+rVV10 by independent particles, moved to HSE06's gap, without excitons, local fields, phonons or spin–orbit coupling", "program": "dft"}, "notes": ["Local fields would lower the index and the absorption most for light polarised perpendicular to its layers. In our tests on four layered semiconductors, that index less the one within the layers was 0.2 to 0.6 too high, so a large birefringence may be half the real one, and a small one many times too small or of the wrong sign.", "The onsets share the error of HSE06's gap. In our tests on eight compounds of Cr, Fe, Co or Ni without moments, HSE06's gap was always wider than the measured one, by 0.5 to 2.3 eV, about as much as it lay above plain r²SCAN's.", "Coordinates of k are in the reciprocal axes of the conventional cell.", "The remaining notes are on the crystal's structure and ground state.", "In a compound of low-spin Fe, Co or Ni without moments, the gap in r²SCAN+U+rVV10 can be too wide as well as too narrow."], "caution": "Some of these results are doubtful; see the notes after them.", "structure": {"cell": {"a": 8.133, "b": 7.329, "c": 9.657, "beta": 124.13}, "sites": [["K", "2e", 0, 0.1784, 0.25], ["Co", "2f", 0.5, 0.0081, 0.25], ["C", "4g", 0.2052, 0.1524, 0.6248], ["C", "4g", 0.4809, 0.3757, 0.1638], ["O", "2e", 0, 0.5296, 0.25], ["O", "4g", 0.0426, 0.2332, 0.5528], ["O", "4g", 0.2666, 0.0348, 0.7472], ["O", "4g", 0.3328, 0.1707, 0.5844], ["N", "4g", 0.3814, 0.2005, 0.0835], ["H", "4g", 0.0157, 0.3893, 0.6782], ["H", "4g", 0.2326, 0.2085, 0.035], ["H", "4g", 0.3915, 0.1696, -0.0146], ["H", "4g", 0.3905, 0.4925, 0.0898], ["H", "4g", 0.3786, 0.3809, 0.3266]], "relaxed_in": "r²SCAN+U+rVV10 (U = 2.3 eV on Co)", "starting_structure": "a measured one from the Crystallography Open Database"}, "values": {"refractive_index_at_long_wavelengths": 1.61, "electronic_permittivity": 2.6, "refractive_index_at_589_nm": 1.64, "refractive_index_at_589_nm_by_polarisation": {"at 8° from c": 1.58, "along b": 1.62, "nearly perpendicular to the bc plane": 1.7}, "birefringence_at_long_wavelengths": 0.108, "birefringence_at_589_nm": 0.122, "abbe_number": 40, "onset_of_direct_absorption_at_1_per_μm_eV": 5.23, "onset_above_band_gap_eV": 0.01, "onset_of_direct_absorption_at_10_per_μm_eV": 5.39, "direct_absorption_at_589_nm_per_μm": 0, "efficiency_of_an_ideal_solar_cell_0.5_μm_thick_by_direct_absorption_percent": 0.0}, "ground_state": {"method": "r²SCAN+U+rVV10", "program": "dft", "energy_above_hull_meV_per_atom": 80, "magnetic_order": "none"}, "notes_on_the_results": {"notes": ["The shift to HSE06's gap, of 1.35 eV, is probably set by d or f levels. It would then be false for the other transitions, and this spectrum far from the real one.", "Every transition is moved up by 1.35 eV, which makes the least direct gap 5.22 eV, as in HSE06. That is also its band gap.", "The transition across r²SCAN+U+rVV10's least direct gap, at the zone-boundary point k = (0, 0.5, 0), is weak: its Kane energy 2|p|²/m is 0.11 eV, as a mean over polarisations. That is summed over the 2 transitions within about 0.03 eV of the lowest. The first transition at that point whose mean Kane energy is 1 eV or more lies 0.61 eV higher.", "Some polarisation reaches 1 per μm at 5.22 eV, and at 5.34 eV all of them do, a spread of 0.12 eV. The first polarisation lies along b and the last at 7° from c, 90° apart.", "Up to 12 eV, the mean ε₂, smoothed by 0.1 eV, has 6 peaks, of which the lowest in energy and the most prominent are 3.4 at 5.9 eV, 1.5 at 6.8 eV, 1.8 at 7.7 eV and 2.3 at 9.9 eV.", "If this gap lies between the filled and the empty d levels of Co, HSE06 may overstate it, since in pyrite it sets such levels over 1 eV farther apart than GW does (Zhang and Jiang, 2021, Front. Chem. 9, 747972). The onsets would then be too high, and the index too low.", "The remaining notes are on the crystal's structure and ground state.", "The lowest calculated mixture of competing phases rests on the fitted energy of Co, with which that metal's compounds are usually off by 0.1 eV for each of its atoms, and seldom by over 0.3. Alloys and other metal-rich compounds of Co are left out in r²SCAN+U+rVV10, and one of them might lower the mixture."], "on_the_method": {"known_error": "In our test on pyrite, in which so large a shift was set by d levels, this method put the edge of absorption over 1 eV too high."}}, "run_times": {"this_property": ["HSE06 single point with band energies (50 atoms, 18 k-points, bands at 6 k-points): 20 s on 16 vCPUs (AMD EPYC).", "r²SCAN+U+rVV10 single point with independent-particle optics (50 atoms, 90 k-points, 232 bands, k·p interpolation between the k-points): 79 s on 16 vCPUs (Intel Xeon).", "r²SCAN+U+rVV10 single point with independent-particle optics (50 atoms, 90 k-points, 1 k-point for the optics, 85 empty bands): 65 s on 16 vCPUs (Intel Xeon).", "Together these used 44 vCPU-minutes."]}}